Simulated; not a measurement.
{"property": "capture of carriers at a defect's level", "host": "wurtzite AlN", "formula": "AlN", "space_group": "P6_3mc", "defect": "Be on a site of Al next to Ti on a site of Al", "symbol": "Be_Al–Ti_Al", "level": "(+1/0)", "series": ["Capture at the levels of Be_Al–Ti_Al in wurtzite AlN", "Capture at the (+1/0) level of Be_Al in wurtzite AlN, alone and with a neighbouring defect", "Capture at the (+1/0) level of Ti_Al in wurtzite AlN, alone and with a neighbouring defect"], "method": "Every value is calculated by DFT, and not measured, in our plane-wave PAW DFT code. Each is under its method's name: the screened hybrid HSE06; DD-r²SCAN, which is r²SCAN with a share of 1/ε∞ = 0.236 of unscreened exact exchange; the middle-range hybrid HISS; or plain r²SCAN, whose gap is too narrow. The cell has 160 sites, on r²SCAN's lattice, with one mean-value k-point and smooth cutoffs centred on 480 eV (HSE06 and HISS) and 510 eV (DD-r²SCAN and r²SCAN). Each charge's start came from a search of many sites, shapes and spins in r²SCAN and HSE06, on an earlier build. HSE06 relaxed those starts. To find two states that a downhill path joins, one charge's structure is then given the other charge and relaxed. Each method relaxed both states at those spins, and followed each along the line through the minima, with closed shells kept unpolarised. Lower electronic states were searched for at both minima's structures, and not at the other points. The points take a looser SCF tolerance than the default, which moved a test's energy by under 0.2 meV. Where the carrier leaves its orbital on the defect, the difference of the two curves is extended as a straight line. Levels have Kumagai and Oba's correction (Phys. Rev. B 89, 195205), and count from that method's own band edges. The ions beyond the cell are added, as a second vibration that a point charge displaces, to the relaxation energies, Huang–Rhys factors, light, barriers and cross-sections. Cross-sections follow Alkauskas, Yan and Van de Walle (Phys. Rev. B 90, 075202), on each method's anharmonic curves. All take HSE06's electron–phonon coupling with the bands within 26 meV of the edge, uncorrected for the cell's charge, and a point charge's Sommerfeld factor at HSE06's harmonic mean mass. That analysis is by our own code. There is no spin–orbit coupling, dispersion term, vibrational entropy or narrowing of the gap by vibrations.", "lab_check": {"result": "This kind missed most of the marks that were set before it was compared with measurements. Only its levels passed. The figures are HSE06's, mostly for Si, Ge and GaN, and no gate oxide or silicon nitride was checked.", "levels": "Passed in HSE06 and DD-r²SCAN, and missed in the other two. 55 of 57 were found, and missed by 0.13 eV on average (10% of the gap), and by up to 0.67. DD-r²SCAN's missed by 0.13, HISS's by 0.18 and r²SCAN's by 0.28. Differences within a host missed by 0.14 eV, which is 90% of their mean size, though those over 0.2 eV had the right sign in 93% of pairs. The only three in oxides (Ga₂O₃ and ZnO) were all about 0.4 eV too shallow (34 to 71% of their depth). HSE06's gaps of GaN and AlN are 8% too narrow, and the other hybrids' 5 to 16% too wide. Oxides' gaps may be further off.", "relaxation_energies": "Missed. 20 were too large by 0.17 eV on average (53% of the measured mean), as an offset and not a factor, and the other hybrids' were larger still. In GaN about 0.07 eV of that comes from how the measured ones are defined. Changes within a host were good to 28%, and those over 0.1 eV had the right sign in 96% of pairs. Ten phonon energies were 37% too low, largely as they leave out the ions beyond the cell.", "light": "Missed. All 16 energies were too low, by 0.45 eV on average (17%; DD-r²SCAN's missed by 12% and HISS's by 11%) and by up to 1.3 in ZnO, though changes over 0.2 eV within a host all had the right sign. Ten widths in GaN were within 11% on average, but their order was unreliable.", "cross_sections": "Missed badly. 30 of 44 got a value. The 16 that release under three times their relaxation energy were off by a median factor of 10, and by up to 10⁵. The other 14 were off by a median factor of about 6,000, and by up to 10¹⁰ or more, nearly all too low, as were all 7 at attractive centres.", "barriers": "Missed. The cross-sections' own had a value for only 11, which missed by 0.02 eV on average, or as much as their size. Of the 16 classical barriers on the curves, 8 were under 0.1 eV, and the rest were 0.12 to 2.3 eV. So a high barrier or a small cross-section here doesn't show that the real capture is slow."}, "known_error": "A random sample, of 69 levels of 25 defects, was repeated in HSE06 in a cell about twice as large, at one k-point. In gaps over 2 eV the levels moved by 0.3% of the gap on average, the relaxation energies by 1.5% of their mean and the barriers by 5% of theirs. In narrower gaps those were 1.3%, 7% and 27%, the last mostly in a few cases. Cross-sections typically moved under twofold, but at worst by over 10⁵ (in Ge). By the later, fuller set of those repeats, about one in nine distances between the minima, and one in seven Huang–Rhys factors, moved by 10% or more. Searching 26 crossings in all coordinates changed their barriers by about 20% of their mean, and lowered 5 by over 0.1 eV. In a small cell, VASP's HSE06 repeated 172 sums of the two relaxation energies to 0.3% of their mean in the wider gaps, and to 0.5% in the narrower. In one more it ended in another electronic state, and was 55% higher. A barrier that rests on an extended curve is rough. Searching 61 defects again, with three times the random moves, found a lower state at 7 of their 183 stable charges (4%).", "definitions": "Q is the mass-weighted distance along the straight line from the higher charge's minimum (x = 0) to the lower's (x = 1). A charge's relaxation energy is its energy at the other's structure above its own minimum. Its phonon energy is from the cell's curvature along Q about that minimum, and its Huang–Rhys factor counts the phonons in its relaxation. A barrier on the curves is the least classical energy at which the two states meet, with the carrier at its band's edge. Tunnelling or a crossing off the line can make a real activation energy far lower, and a repulsive centre's field adds to it. Marcus's is (released − λ)²/4λ, for the mean relaxation energy λ, where the two are within twofold. A capture is inverted if it releases more than the final charge's relaxation energy. Light's energies are vertical ones, between the level and that band's edge. They're given where they lie in the gap and both charges keep the carrier on the defect, and don't show that it glows. A width is at half height, for a Gaussian. It takes one vibration along the line for all those in the cell, and so is narrower than they would give wherever soft and stiff ones both take part. A cross-section is for direct capture by many phonons alone, into one final structure, and is the coefficient over √(3kT/m), with the density-of-states mass. It leaves out capture through excited or hydrogen-like states, other vibrations, Auger capture and light, so a real one can be far larger. The carrier is taken to be in its band, though many oxides trap holes by themselves. A host's atom between the sites, with an empty site beside it, has sometimes just swung aside by about 1 Å, with its bonds whole. A small v is a vacancy.", "notes_with_values_in_HSE06_unless_they_name_another_method": ["Some of these results are doubtful; see the notes after them."], "band_gap_eV": {"HSE06": 5.59, "DD-r²SCAN": 6.65, "HISS": 6.62, "r²SCAN": 4.91}, "level_above_valence_band_eV": {"HSE06": 0.44, "DD-r²SCAN": 1.01, "HISS": 0.95, "r²SCAN": -0.04}, "distance_between_the_minima_u½Å": {"HSE06": 2.19, "DD-r²SCAN": 2.25, "HISS": 2.31, "r²SCAN": 2.02}, "longest_move_of_an_atom_Å": {"HSE06": 0.48, "DD-r²SCAN": 0.49, "HISS": 0.51, "r²SCAN": 0.44}, "part_of_each_relaxation_energy_from_ions_beyond_the_cell_eV": 0.2, "states": [{"charge": 1, "net_spin_μB": 1, "structure_in_HSE06": "One Ti lies on a 4-fold site of Al, with 4 N at 1.91 Å. One Be lies 0.42 Å from a 4-fold site of Al, with 3 N at 1.70 to 1.78 Å. Those two atoms are 2.80 Å apart.", "relaxation_is_a_rough_one_from_an_extended_curve_in": "HSE06, DD-r²SCAN, HISS and r²SCAN", "relaxation_energy_eV": {"HSE06": 1.04, "DD-r²SCAN": 1.3, "HISS": 1.5, "r²SCAN": 0.81}, "phonon_energy_meV": {"HSE06": 45, "DD-r²SCAN": 48, "HISS": 49, "r²SCAN": 43}, "Huang_Rhys_factor": {"HSE06": 20.0, "DD-r²SCAN": 25.0, "HISS": 29.0, "r²SCAN": 16.0}}, {"charge": 0, "net_spin_μB": 0, "structure_in_HSE06": "One Ti lies on a 4-fold site of Al, with 4 N at 1.87 to 1.93 Å. One Be lies on a 4-fold site of Al, with 4 N at 1.79 to 1.99 Å. Those two atoms are 3.15 Å apart.", "relaxation_energy_eV": {"HSE06": 1.41, "DD-r²SCAN": 1.47, "HISS": 1.52, "r²SCAN": 1.28}, "phonon_energy_meV": {"HSE06": 68, "DD-r²SCAN": 67, "HISS": 67, "r²SCAN": 68}, "Huang_Rhys_factor": {"HSE06": 20.0, "DD-r²SCAN": 21.0, "HISS": 21.0, "r²SCAN": 18.0}}], "electron_capture": {"reaction": "Be_Al–Ti_Al(+1) + e⁻ → Be_Al–Ti_Al(0)", "centre": "attractive", "energy_released_eV": {"HSE06": 5.15, "DD-r²SCAN": 5.64, "HISS": 5.67, "r²SCAN": 4.95}, "barrier_on_the_curves_eV": {"HSE06": "over 2.5", "DD-r²SCAN": "over 2.5", "HISS": "over 2.5", "r²SCAN": "over 2.5"}, "Marcus's_barrier_eV": {"HSE06": "over 2.5", "DD-r²SCAN": "over 2.5", "HISS": "over 2.5", "r²SCAN": "over 2.5"}, "emitted_light_eV": {"HSE06": 3.75, "DD-r²SCAN": 4.17, "HISS": 4.16, "r²SCAN": 3.67}, "its_width_at_0_K_eV": {"HSE06": 0.57, "DD-r²SCAN": 0.57, "HISS": 0.58, "r²SCAN": 0.57}, "doubts_on_the_cross_section": "In HSE06 the capture releases over three times its relaxation energy, where one vibration gives far too little, and other routes usually take over. An attractive centre often captures much faster through its hydrogen-like states.", "direct_multiphonon_cross_section_at_300_K_cm²": {"HSE06": "under 1e-24", "DD-r²SCAN": "under 1e-24", "HISS": "under 1e-24", "r²SCAN": "under 1e-24"}, "in_HSE06": {"coupling_eV_per_u½Å": 0.01, "coupling_taken_at": "Be_Al–Ti_Al(+1)", "Sommerfeld_factor_at_300_K": 11.0}}, "hole_capture": {"reaction": "Be_Al–Ti_Al(0) + h⁺ → Be_Al–Ti_Al(+1)", "centre": "neutral", "energy_released_eV": {"HSE06": 0.44, "DD-r²SCAN": 1.01, "HISS": 0.95, "r²SCAN": -0.04}, "barrier_rests_on_an_extended_curve_in": "DD-r²SCAN, HISS and r²SCAN", "barrier_on_the_curves_eV": {"DD-r²SCAN": 0.03, "HISS": 0.08}, "Marcus's_barrier_eV": {"HSE06": 0.12, "DD-r²SCAN": 0.03, "HISS": 0.05, "r²SCAN": 0.28}, "absorbed_light_that_frees_the_carrier_eV": {"HSE06": 1.85, "DD-r²SCAN": 2.48, "HISS": 2.46, "r²SCAN": 1.24}, "doubts_on_the_cross_section": "A value over 2.7e-14 cm² passes what s-wave scattering allows at 300 K, so it only shows that the capture is very fast.", "direct_multiphonon_cross_section_at_300_K_cm²": {"HSE06": 9.1e-16, "DD-r²SCAN": 4.7e-14, "HISS": 9.1e-15, "r²SCAN": 1.2e-18}, "its_range_among_the_hybrids_in_decades": 1.7, "in_HSE06": {"coupling_eV_per_u½Å": 0.084, "coupling_taken_at": "Be_Al–Ti_Al(+1)", "Sommerfeld_factor_at_300_K": 1.0, "coefficient_at_300_K_cm³_per_s": 8.4e-09, "cross_section_cm²": {"150 K": 3.7e-16, "450 K": 2e-15}, "its_activation_energy_near_300_K_eV": 0.05}}, "agreement_between_methods": {"the_level_lies": {"in the gap's lower half": "HSE06, DD-r²SCAN and HISS", "outside the gap": "r²SCAN"}, "the_lower_barrier_on_the_curves_is": {"the hole's": "HSE06, DD-r²SCAN, HISS and r²SCAN"}, "the_electron's_capture_is": {"inverted": "HSE06, DD-r²SCAN, HISS and r²SCAN"}, "the_hole's_capture_is": {"not inverted": "HSE06, DD-r²SCAN, HISS and r²SCAN"}, "range_of_λ_among_the_hybrids_as_percent_of_its_mean": 21}, "atoms_in_HSE06": {"orbital_that_takes_the_carrier": "By Löwdin's projections at x = 0.5 and one k-point, which can make like atoms differ, it has 59% on N7 (mostly p), and 4% on the half of the atoms that is furthest from the defect.", "bonds_and_near_distances_that_change_most_Å_from_+1_to_0": ["N7–Be1 2.565 → 1.788", "N3–Be1 1.776 → 1.993", "N1–Be1 1.698 → 1.797", "N2–Be1 1.698 → 1.796", "N3–Ti1 1.909 → 1.870", "Al1–N3 1.932 → 1.902"], "columns": "atom | place at x = 0, in Å from the defect's middle | move to x = 1, in Å | moments at x = 0 and 1, in μB | Bader charges likewise", "nearest_atoms": ["Ti1 | 0.80 0.46 -1.05 | -0.01 -0.01 0.05 | 0.00 0.00 | 2.11 2.11", "Be1 | -0.80 -0.46 1.05 | -0.04 -0.03 0.47 | 0.02 0.00 | 1.72 1.72", "N1 | -0.76 -2.15 0.89 | -0.01 -0.02 0.02 | 0.02 0.00 | -2.48 -2.48", "N2 | -2.24 0.42 0.89 | -0.02 0.01 0.02 | 0.02 0.00 | -2.48 -2.48", "N3 | 0.73 0.42 0.85 | 0.06 0.03 0.01 | 0.01 0.00 | -2.18 -2.12", "N4 | -0.78 -0.45 -1.62 | 0.00 0.00 -0.01 | 0.00 0.00 | -2.21 -2.22", "N5 | 2.38 -0.45 -1.62 | 0.00 0.00 0.01 | 0.00 0.00 | -2.21 -2.23", "N6 | 0.80 2.29 -1.62 | 0.00 0.00 0.01 | 0.00 0.00 | -2.21 -2.23", "N7 | -0.75 -0.43 3.62 | 0.00 0.00 -0.30 | 0.66 0.00 | -1.80 -2.48", "Al1 | 2.34 -0.45 1.47 | 0.01 0.01 0.01 | 0.00 0.00 | 2.48 2.48", "Al2 | 0.85 0.49 3.98 | -0.08 -0.04 -0.06 | 0.03 0.00 | 2.48 2.48", "N8 | -2.31 0.46 5.87 | 0.01 -0.01 -0.03 | 0.04 0.00 | -2.46 -2.48", "N9 | -0.75 -2.23 5.87 | 0.00 0.01 -0.02 | 0.04 0.00 | -2.46 -2.48", "N10 | 0.81 0.47 5.88 | -0.01 -0.01 -0.03 | 0.04 0.00 | -2.46 -2.48"]}, "curves_in_HSE06": {"columns": "x | Q in u½Å | the cell's energy in eV above its own minimum, of Be_Al–Ti_Al(+1) | of Be_Al–Ti_Al(0). Brackets mark a point that the curve leaves out, as one charge's electrons are changing their state there or before it, and a dash one that wasn't obtained.", "points": ["-1.40 | -3.07 | 2.602 | 5.536", "-1.04 | -2.26 | 1.400 | 4.048", "-0.69 | -1.50 | 0.608 | 2.888", "-0.36 | -0.78 | 0.161 | 1.991", "0.00 | 0.00 | 0.000 | 1.206", "0.25 | 0.55 | 0.070 | 0.762", "0.50 | 1.09 | 0.259 | 0.396", "0.75 | 1.64 | 0.509 | 0.121", "1.00 | 2.19 | (0.680) | 0.000", "1.29 | 2.81 | (1.008) | 0.285", "1.40 | 3.05 | (1.350) | 0.641", "1.54 | 3.37 | – | 1.471", "1.66 | 3.64 | – | 2.689"]}, "host_crystal": {"primitive_cell_Å": ["3.1071 0.0000 0.0000", "-1.5536 2.6908 0.0000", "0.0000 0.0000 4.9789"], "supercell_matrix": [[-4, 0, 0], [1, -2, 2], [2, 5, 0]], "nearest_image_Å": 12.4, "means_over_directions_in_r²SCAN": {"optical_permittivity": 4.24, "static_permittivity": 8.23, "mean_longitudinal_optical_phonon_meV": 113}, "masses_of_one_band_and_valley_in_HSE06": {"electron": {"density_of_states": 0.3, "harmonic_mean": 0.3}, "hole": {"density_of_states": 1.6, "harmonic_mean": 0.64}}}, "notes_on_the_results": {"notes_with_values_in_HSE06_unless_they_name_another_method": ["This Be_Al–Ti_Al(0) lies 0.02 eV above the lowest that was found at that charge. The level between the two charges' lowest states is at 0.42 eV from the valence band's edge.", "In r²SCAN the level lies outside the gap, so one of the two charges would give up its carrier to a band."]}, "run_times": ["HSE06 relaxation and search for lower electronic states in our DFT code, 3 runs (160 atoms): 19 to 27 s each on one H100.", "HSE06 in our DFT code: both charges' relaxations, the points of both curves, and the searches for lower electronic states (160 atoms): 135 s on one H100.", "HSE06 relaxation of the perfect supercell, and band edges in the primitive cell, in our DFT code (160 atoms): 16 s on one H200.", "HSE06 electron–phonon couplings with the band edges in our DFT code (160 atoms): 78 s on one H100.", "DD-r²SCAN in our DFT code: both charges' relaxations, the points of both curves, and the searches for lower electronic states (160 atoms): 170 s on one H100.", "DD-r²SCAN relaxation of the perfect supercell, and band edges in the primitive cell, in our DFT code (160 atoms): 17 s on one H200.", "HISS in our DFT code: both charges' relaxations, the points of both curves, and the searches for lower electronic states (160 atoms): 218 s on one H100.", "HISS relaxation of the perfect supercell, and band edges in the primitive cell, in our DFT code (160 atoms): 34 s on one H200.", "r²SCAN in our DFT code: both charges' relaxations, the points of both curves, and the searches for lower electronic states (160 atoms): 582 s on 32 vCPUs (AMD EPYC 9755).", "r²SCAN relaxation of the perfect supercell, and band edges in the primitive cell, in our DFT code (160 atoms): 12 s on one H200."]}